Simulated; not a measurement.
{"formula": "Na2SrV4O12", "space_group": "P4/nbm", "property": "Raman spectrum", "method": {"name": "harmonic modes at Γ, from force constants, Born charges and Raman tensors by perturbation theory in r²SCAN, with Placzek's formula for a powder's areas at 532 nm and 300 K, off resonance", "program": "The DFT code, with our own scripts for the modes, their symmetries and their areas", "known_error": "In our tests on 40 insulators, half of 110 measured Raman lines were met within 1.4%, and nine in ten within 7%; the line of largest area was the one that is measured strongest in 8 of 10 crystals (whose spectra we took from memory), and no efficiency was set against a measured one."}, "notes": ["Strongest means of largest area. Widths aren't calculated, and a narrow line may stand taller.", "Only a few kinds of bond are examined in naming a mode's motion, so it may also stretch others.", "The remaining notes are on the crystal's structure and ground state.", "In a chromate or an alkali metal's vanadate, the gap in r²SCAN can be too wide, as four were by 15 to 23% in our tests."], "caution": "Some of these results are doubtful; see the notes after them.", "values": {"lines_allowed_by_symmetry": 31, "strongest_line_cm-1": 986, "strongest_line_percent_of_area": 28, "strongest_line_efficiency_1e-9_per_cm_per_sr": 300, "total_efficiency_1e-9_per_cm_per_sr": 1100, "lines": [{"frequency_cm-1": 77, "symmetry": "Eg", "area_percent_of_strongest": 1, "kinetic_energy_and_motion": "V 41%, O 35%, Sr 24%; shifts V₄O₁₂ groups"}, {"frequency_cm-1": 89, "symmetry": "B2g", "area_percent_of_strongest": 11, "kinetic_energy_and_motion": "O 58%, V 42%; shifts V₄O₁₂ groups"}, {"frequency_cm-1": 114, "symmetry": "Eg", "area_percent_of_strongest": 9, "kinetic_energy_and_motion": "O 57%, V 35%; turns V₄O₁₂ groups"}, {"frequency_cm-1": 123, "symmetry": "B1g", "area_percent_of_strongest": 20, "kinetic_energy_and_motion": "V 57%, O 43%; bends V₄O₁₂ groups"}, {"frequency_cm-1": 133, "symmetry": "B2g", "area_percent_of_strongest": "<1", "kinetic_energy_and_motion": "O 76%, V 24%; bends V₄O₁₂ groups"}, {"frequency_cm-1": 143, "symmetry": "Eg", "area_percent_of_strongest": "<1", "kinetic_energy_and_motion": "O 37%, Sr 37%, V 26%"}, {"frequency_cm-1": 180, "symmetry": "B2g", "area_percent_of_strongest": "<1", "kinetic_energy_and_motion": "O 92%; bends V₄O₁₂ groups"}, {"frequency_cm-1": 189, "symmetry": "A1g", "area_percent_of_strongest": 5, "kinetic_energy_and_motion": "O 75%, V 25%; bends V₄O₁₂ groups"}, {"frequency_cm-1": 189, "symmetry": "Eg", "area_percent_of_strongest": 5, "kinetic_energy_and_motion": "O 69%, Sr 20%; bends V₄O₁₂ groups"}, {"frequency_cm-1": 215, "symmetry": "Eg", "area_percent_of_strongest": "<1", "kinetic_energy_and_motion": "O 84%; bends V₄O₁₂ groups"}, {"frequency_cm-1": 240, "symmetry": "Eg", "area_percent_of_strongest": 5, "kinetic_energy_and_motion": "O 82%, V 17%; bends V₄O₁₂ groups"}, {"frequency_cm-1": 255, "symmetry": "B2g", "area_percent_of_strongest": 10, "kinetic_energy_and_motion": "O 78%, V 22%; bends V₄O₁₂ groups"}, {"frequency_cm-1": 265, "symmetry": "A1g", "area_percent_of_strongest": 71, "kinetic_energy_and_motion": "O 83%, V 17%; bends V₄O₁₂ groups"}, {"frequency_cm-1": 273, "symmetry": "Eg", "area_percent_of_strongest": 18, "kinetic_energy_and_motion": "O 72%, V 25%; bends V₄O₁₂ groups"}, {"frequency_cm-1": 273, "symmetry": "B1g", "area_percent_of_strongest": 10, "kinetic_energy_and_motion": "O 97%; bends V₄O₁₂ groups"}, {"frequency_cm-1": 348, "symmetry": "A1g", "area_percent_of_strongest": 9, "kinetic_energy_and_motion": "O 92%; bends V₄O₁₂ groups"}, {"frequency_cm-1": 350, "symmetry": "B1g", "area_percent_of_strongest": 16, "kinetic_energy_and_motion": "O 89%; bends V₄O₁₂ groups"}, {"frequency_cm-1": 364, "symmetry": "Eg", "area_percent_of_strongest": 1, "kinetic_energy_and_motion": "O 87%; bends V₄O₁₂ groups"}, {"frequency_cm-1": 367, "symmetry": "B2g", "area_percent_of_strongest": 7, "kinetic_energy_and_motion": "O 84%, V 16%; bends V₄O₁₂ groups"}, {"frequency_cm-1": 379, "symmetry": "Eg", "area_percent_of_strongest": "<1", "kinetic_energy_and_motion": "O 90%; bends V₄O₁₂ groups"}, {"frequency_cm-1": 386, "symmetry": "A1g", "area_percent_of_strongest": 5, "kinetic_energy_and_motion": "O 98%; bends V₄O₁₂ groups"}, {"frequency_cm-1": 535, "symmetry": "A1g", "area_percent_of_strongest": 17, "kinetic_energy_and_motion": "O 73%, V 27%; stretches V–O symmetrically"}, {"frequency_cm-1": 571, "symmetry": "Eg", "area_percent_of_strongest": "<1", "kinetic_energy_and_motion": "O 59%, V 41%; stretches V–O"}, {"frequency_cm-1": 625, "symmetry": "B2g", "area_percent_of_strongest": 2, "kinetic_energy_and_motion": "V 54%, O 46%; stretches V–O"}, {"frequency_cm-1": 796, "symmetry": "Eg", "area_percent_of_strongest": 4, "kinetic_energy_and_motion": "O 74%, V 26%; stretches V–O"}, {"frequency_cm-1": 801, "symmetry": "B1g", "area_percent_of_strongest": 1, "kinetic_energy_and_motion": "O 76%, V 24%; stretches V–O"}, {"frequency_cm-1": 927, "symmetry": "B1g", "area_percent_of_strongest": "<1", "kinetic_energy_and_motion": "O 95%; stretches V–O"}, {"frequency_cm-1": 944, "symmetry": "B2g", "area_percent_of_strongest": 7, "kinetic_energy_and_motion": "O 66%, V 34%; stretches V–O antisymmetrically"}, {"frequency_cm-1": 946, "symmetry": "Eg", "area_percent_of_strongest": 11, "kinetic_energy_and_motion": "O 80%, V 20%; stretches V–O"}, {"frequency_cm-1": 955, "symmetry": "Eg", "area_percent_of_strongest": 9, "kinetic_energy_and_motion": "O 74%, V 26%; stretches V–O antisymmetrically"}, {"frequency_cm-1": 986, "symmetry": "A1g", "area_percent_of_strongest": 100, "kinetic_energy_and_motion": "O 79%, V 21%; stretches V–O symmetrically"}], "optical_modes_by_where_symmetry_allows_them": {"Raman": "6A1g + 5B1g + 7B2g + 13Eg", "infrared": "9A2u + 15Eu", "neither Raman nor infrared": "6A1u + 7A2g + 8B1u + 7B2u"}, "mean_electronic_permittivity": 3.28}, "structure": {"origin_choice": 2, "cell": {"a": 10.561, "c": 4.97}, "sites": [["Na", "4e", 0, 0, 0], ["Sr", "2a", 0.25, 0.25, 0], ["V", "8l", 0.5332, 0.25, 0.5], ["O", "8m", 0.1326, 0.8674, 0.3451], ["O", "16n", 0.0529, 0.1818, 0.2651]], "relaxed_in": "r²SCAN", "starting_structure": "a measured one from the Crystallography Open Database"}, "ground_state": {"method": "r²SCAN", "program": "dft", "energy_above_hull_meV_per_atom": 0, "magnetic_order": "none"}, "notes_on_the_results": {"notes": ["The line at 265 cm⁻¹ is 71% as strong as the strongest, so the calculation's error could make them change places.", "In the vibration at 986 cm⁻¹, with the largest move of an atom taken as 0.1 Å, the first-order changes of length include −0.02 to +0.12 Å for V–O (1.65 to 1.80 Å long, and changing most at 1.65), −0.05 to 0.00 Å for Na–O (2.39 to 2.62 Å long, and changing most at 2.39) and −0.08 Å for Sr–O (2.57 Å long).", "For the three strongest lines, the sites with at least 15% of the kinetic energy are: O2 (79%) and V (21%) in the A1g line at 986 cm⁻¹; O2 (80%) and V (17%) in the A1g line at 265 cm⁻¹; V (57%) and O2 (34%) in the B1g line at 123 cm⁻¹. An element's sites are numbered in the structure's order.", "A separate calculation of its harmonic spectrum, by frozen waves, found no imaginary mode at its own wavevectors."]}, "run_times": {"this_property": ["r²SCAN DFPT Γ-point phonons, permittivity and Born charges with their ground state (38 atoms, 24 k-points, further k-points of its own for the field's response): 1.9 min on 16 vCPUs (AMD EPYC).", "r²SCAN DFPT Raman tensors and χ⁽²⁾ with their ground state (38 atoms, 16 k-points, further k-points of its own for the field's response): 3.4 min on 16 vCPUs (Intel Xeon).", "Together these used 86 vCPU-minutes."]}}